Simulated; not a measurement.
{"formula": "BaHgSe2", "space_group": "Pmc2_1", "property": "the gap in a hybrid made for molecules, with unscreened exchange at long range", "method": {"name": "a long-range corrected hybrid, starting from the crystal as relaxed in r²SCAN+rVV10", "program": "dft", "settings": {"hybrid": "CAM-B3LYP"}, "run_in": "CAM-B3LYP", "as_run": ["The DFT code calculated the crystal as relaxed in r²SCAN+rVV10, with no atom moved, in CAM-B3LYP, which has 19% exact exchange at short range and 65% at long range, with parameters fitted to molecules."], "in_general": "CAM-B3LYP (Yanai et al., 2004) and LC-ωPBE (Vydrov and Scuseria, 2006) lack a crystal's screening. Spin–orbit coupling and zero-point motion are left out. Allowing for those, in our tests CAM-B3LYP's gaps were 1 to 3 eV too wide in semiconductors and main-group oxides, and LC-ωPBE's 4 to 5, reaching 5 and 7 with partly filled d shells. CAM-B3LYP was within about 1 eV in alkali halides and alkaline-earth fluorides. The DFT code gives the levels and the moments. Our own scripts find the band edges, taking levels between the k-mesh's points from a like hybrid of shorter range."}, "notes": ["The DFT code calculated the crystal as relaxed in r²SCAN+rVV10, with no atom moved, in CAM-B3LYP, which has 19% exact exchange at short range and 65% at long range, with parameters fitted to molecules."], "values": {"band_gap_by_CAM-B3LYP_in_eV": 3.93}, "structure": {"cell": {"a": 4.374, "b": 14.906, "c": 7.608}, "sites": [["Ba", "2a", 0, 0.1012, 0], ["Ba", "2a", 0, 0.3916, 0.3201], ["Hg", "2b", 0.5, 0.1433, 0.5066], ["Hg", "2b", 0.5, 0.3515, 0.8395], ["Se", "2a", 0, 0.2263, 0.621], ["Se", "2b", 0.5, 0.0164, 0.2755], ["Se", "2b", 0.5, 0.2603, 0.1116], ["Se", "2b", 0.5, 0.4701, 0.6113]], "relaxed_in": "r²SCAN+rVV10", "starting_structure": "a measured one from the Crystallography Open Database"}, "notes_on_the_results": {"notes": ["Band gap (CAM-B3LYP): 3.93 eV, indirect, from a point near k = (0.05, 0, 0) to the zone-boundary point k = (0, 0.5, 0). At their nearest, the two edges' k-points lie 0.22 Å⁻¹ apart. The least direct gap is 3.99 eV, at the zone-boundary point k = (0, 0.5, 0). r²SCAN+rVV10's own gap is 1.16 eV, and its least direct gap is 1.20 eV. Here k is in the reciprocal axes of the conventional cell."]}, "run_times": {"this_calculation": ["CAM-B3LYP single point (16 atoms, 30 k-points): 2.4 min on 32 vCPUs (AMD EPYC).", "The DFT code, double-range-separated hybrid single point with band energies (16 atoms, 30 k-points, bands at 6 k-points): 4.5 min on 32 vCPUs (AMD EPYC).", "Together these used 3.7 vCPU-hours."]}}